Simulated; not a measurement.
{"property": "adsorption energy", "adsorbate": "Si(OEt)4", "adsorbate_name": "tetraethoxysilane", "adsorbate_formula": "C8H20O4Si", "surface": "bare rutile SnO₂(110)", "series": ["Adsorption of the compounds SiX4 on bare rutile SnO₂(110), changing the ligands", "Adsorption of Si(OEt)4 on bare oxides, changing the oxide", "Adsorption of Si(OEt)4 on rutile SnO₂(110), changing how the surface is ended"], "definition": "The energy of the slab with one adsorbate, less those of the relaxed clean slab and the free adsorbate, so that a negative one means binding. It has no zero-point, thermal or spin–orbit term.", "method": "Plane-wave PAW DFT, with a dipole correction and Gaussian smearing of 0.01 eV, extrapolated to none. r²SCAN+rVV10 relaxed the slabs at a cutoff of 570 eV with the Γ point. rev-vdW-DF2, RPBE-D3, HSE06-D3 and ωB97M-V are self-consistent single points on those structures, at 510 eV (570 for ωB97M-V). D3 is the dftd3 library's, with zero damping for RPBE and Becke–Johnson damping for HSE06. The free adsorbate is in a box, at Γ, relaxed from a conformer that the learned potential OrbMol chose. The DFT code's cutoffs are the middle of a smooth edge, and its single points have its search for lower electronic states. The slab's runs have no spin, and that with the adsorbate was tested for a magnetic state.", "slab": "The slab was cut from the bulk crystal, with 4 trilayers, of which the lowest 2 are held. Its back is bare and relaxed. Its cell has 96 O and 48 Sn, and one adsorbate on one side, which is 0.78 per nm².", "search": "The learned potential PET-MAD with D3 and another learned potential proposed poses from 240 starts and 48 further moves. DFT took a few steps in 12 trials, and went on to relax 6. The search was for the whole molecule, and didn't look for its reactions, whose products may lie much lower. Starts were put in contact, so a barrier may lie between the gas and a structure here.", "known_errors": "Against 25 measured energies of small molecules on bare MgO, TiO₂ and ZnO, r²SCAN+rVV10 passed our check. It missed them by 0.12 eV on average (20% of their mean), always binding too strongly, and changes between like cases by 0.08 eV (23%). The other methods' errors in the energies were 9% in rev-vdW-DF2, 17% in RPBE-D3, 24% in HSE06-D3 and 19% in ωB97M-V. None of those adsorbates had Si, so this case counts as unchecked. In 76 adsorptions of molecules on silicon and, less often, its oxide and nitride, mostly weak ones, the mean differences from our values corrected to CCSD(T) were 8% (0.05 eV) for r²SCAN+rVV10, 10% for rev-vdW-DF2, 12% for ωB97M-V, 15% for RPBE-D3 and 17% for HSE06-D3. In 70 random cases, two searches that were at least as thorough as this one differed by over 0.05 eV in five (by up to 1.2 eV, or about 50%), and in a sixth only one of them found a minimum with the molecule whole. So a lower structure is missed in a few per cent or more. In 25 cases, 1.3 to 2 times the area moved the energy by 0.02 eV on average (1%), and 0.19 at most. In 27 cases on nine crystalline faces, a slab half as thick again moved it by 0.01 eV on average (1%) and 0.08 at most, but on rutile TiO₂(110) the thickness moved it by up to 0.3 eV (12%).", "notes": ["Binding on this face changes with the number of layers. On the bare slab, split water is bound about 0.1 eV (6%) more weakly than with five or six."], "adsorption_energy_eV": {"r²SCAN+rVV10": -2.75, "rev-vdW-DF2": -2.23, "RPBE-D3": -2.0, "HSE06-D3": -2.78, "ωB97M-V": -2.99}, "agreement": "The 5 functionals agree on the sign. They span 0.99 eV, or 36% of r²SCAN+rVV10's value.", "lower_product_from_another_start": {"about": "So in r²SCAN+rVV10 the whole adsorbate is at best metastable. The barrier to this wasn't calculated and may be high, and other products may lie lower.", "binding": "It is split into C6H15O3Si (bonded to the surface's O and Sn) and C2H5O (bonded to the surface's Sn). Within the adsorbate 1 Si–O bond opened. Within the slab 2 Sn–O bonds opened and 1 Sn–O bond formed.", "energy_from_the_same_zero_eV": {"r²SCAN+rVV10": -3.68, "rev-vdW-DF2": -3.03, "RPBE-D3": -2.76, "HSE06-D3": -3.73, "ωB97M-V": -3.94}}, "log10_of_the_desorption_rate_per_s": {"about": "Only an estimate, which takes the binding energy for the barrier. Its prefactor of 1e16 per second is assumed, and could be off by two or three powers of ten. Each 0.1 eV of error in the energy is about another, and r²SCAN+rVV10 mostly binds too strongly, so the true rate is probably higher, and may lie outside the range. A reaction may come first.", "150 °C": {"r²SCAN+rVV10": -17, "range_over_the_functionals": [-20, -8]}, "300 °C": {"r²SCAN+rVV10": -8, "range_over_the_functionals": [-10, -2]}}, "in_r²SCAN+rVV10": {"geometry": {"about": "A bond here is a distance within 0.4 Å of the sum of two covalent radii, or 0.3 Å with H.", "binding": "2 of its O are each bonded to 1 Sn of the surface.", "bonds_to_the_surface": {"adsorbate O (which had bonds to 1 C and 1 Si) to surface Sn (which had bonds to 5 O)": {"ang": [2.27, 2.27], "bond_index_ICOBI": [0.3, 0.3]}}, "height_of_its_lowest_O_over_the_outermost_O_ang": 0.82, "its_most_changed_bonds_free_and_adsorbed_ang": {"C–O": [[1.427, 1.495], [1.427, 1.495], [1.427, 1.442], [1.427, 1.442]], "Si–O": [[1.625, 1.686], [1.625, 1.686], [1.625, 1.596], [1.625, 1.597]]}, "largest_move_in_the_slab_but_for_H_ang": {"Sn": 0.12}, "shortest_distance_to_its_periodic_images_ang": 4.47}, "parts_of_the_energy_eV": {"straining_the_slab": 0.39, "straining_the_adsorbate": 0.57, "between_its_periodic_images_without_the_slab": 0.0, "joining_the_two_in_those_shapes": -3.71}, "rVV10's_term_within_the_whole_eV": -0.88, "bader_charges_e": {"net_on_the_adsorbate's_atoms": 0.13, "at_its_closest_bonds_before_and_after": {"adsorbate O (which had bonds to 1 C and 1 Si)": [-1.42, -1.38], "surface Sn (which had bonds to 5 O)": [2.53, 2.6]}}, "dipole_of_the_free_adsorbate_debye": 0.01, "shift_of_the_vacuum_level_on_adsorption_eV": -1.26, "other_relaxed_structures": [{"binding": "2 of its O are each bonded to 1 Sn of the surface.", "closest_bonds": ["adsorbate O (which had bonds to 1 C and 1 Si) to surface Sn (which had bonds to 5 O), 2.27 Å", "adsorbate O (which had bonds to 1 C and 1 Si) to surface Sn (which had bonds to 5 O), 2.27 Å"], "energy_from_the_same_zero_eV": -2.71}], "structure": {"about": "In Å, from the slab's nearest atom, with z along the outward normal.", "cell_ang": [[11.709, 0.0, 0.0], [4.018, 10.997, 0.0], [0.0, 0.0, 37.0]], "adsorbate": ["Si -3.23 1.83 1.82", "C -5.12 4.53 4.03", "C -4.80 4.00 2.65", "O -4.02 2.79 2.81", "H -4.21 4.76 4.58", "H -5.70 3.80 4.60", "H -5.71 5.44 3.94", "H -4.22 4.72 2.07", "H -5.70 3.76 2.09", "C -0.03 3.05 2.06", "C -1.35 3.65 1.63", "O -2.17 2.69 0.83", "H 0.51 3.81 2.63", "H -0.19 2.19 2.71", "H 0.59 2.74 1.22", "H -1.96 3.94 2.49", "H -1.24 4.53 1.00", "C -1.32 -0.86 4.02", "C -1.65 -0.33 2.65", "O -2.43 0.87 2.82", "H -0.74 -0.13 4.59", "H -2.22 -1.10 4.59", "H -0.72 -1.77 3.93", "H -0.76 -0.09 2.08", "H -2.23 -1.05 2.07", "C -6.42 0.61 2.06", "C -5.11 0.00 1.63", "O -4.28 0.96 0.83", "H -7.04 0.92 1.23", "H -6.96 -0.15 2.63", "H -6.26 1.47 2.71", "H -4.50 -0.29 2.49", "H -5.22 -0.88 1.00"], "nearest_atoms_of_the_slab": ["O 0.00 0.00 0.00", "O -6.44 3.64 0.00", "O -3.81 5.46 0.00", "O -2.63 -1.82 0.00", "Sn -4.52 0.90 -1.43", "Sn -1.92 2.74 -1.43", "O -5.15 -1.07 -1.31", "O -1.30 4.70 -1.32", "O -9.08 1.82 0.02", "O 0.13 2.64 -1.27", "O -6.58 0.99 -1.28", "O -3.96 2.86 -1.38", "O -2.48 0.78 -1.37", "O -1.21 7.32 0.02", "Sn -7.77 2.73 -1.18", "Sn 1.32 0.91 -1.17", "Sn -2.52 6.41 -1.18", "Sn -3.92 -2.77 -1.18", "Sn -7.16 -0.93 -1.58", "Sn 0.72 4.57 -1.58", "Sn -5.14 4.56 -1.19", "Sn -1.30 -0.92 -1.19", "O 2.74 4.46 -1.26", "O -9.18 -0.83 -1.26"]}}, "orbital_levels_from_the_vacuum_eV": {"about": "A thin slab's edges differ from a thick crystal's, and may be those of either face. An empty level within 1.2 eV of the vacuum is left out.", "r²SCAN+rVV10": {"clean_slab_over_the_whole_zone": {"highest_filled": -7.83, "lowest_empty": -6.4}, "free_adsorbate": {"highest_filled": -6.66}, "with_the_adsorbate_on_the_mesh": {"highest_filled": -6.59, "lowest_empty": -5.1, "shares_of_those_on_the_adsorbate": [0.0, 0.01]}}, "HSE06": {"clean_slab_over_the_whole_zone": {"highest_filled": -8.64, "lowest_empty": -6.22}, "free_adsorbate": {"highest_filled": -7.52}, "with_the_adsorbate_on_the_mesh": {"highest_filled": -7.39, "lowest_empty": -4.93, "shares_of_those_on_the_adsorbate": [0.43, 0.01]}}}, "runs_below": "They are those on the slab with its adsorbate, and any that ran out of memory. The references' had like inputs, and are left out with their warnings. The first steps were stopped after six on purpose, which the DFT code can call a failure.", "run_times": ["run in the DFT code that needed more memory, 3 runs: 47 to 888 s each on 8 vCPUs (AMD EPYC).", "relaxations with a learned potential, and not DFT (177 atoms): 76 s on one shared H100.", "search for poses with the learned potential PET-MAD-S 1.6.0 and D3 (177 atoms): 2,790 s on 16 vCPUs (AMD EPYC).", "r²SCAN+rVV10 first steps from several poses in the DFT code, 4 runs (177 atoms): 201 to 1,467 s each on 8 vCPUs (AMD EPYC, Intel Xeon).", "r²SCAN+rVV10 relaxation, 5 runs (177 atoms): 198 to 1,515 s each on 8 vCPUs (AMD EPYC, Intel Xeon).", "r²SCAN+rVV10 single point, 3 runs (177 atoms): 117 to 199 s each on 16 vCPUs (AMD EPYC, Intel Xeon).", "rev-vdW-DF2 and RPBE single points, 2 runs (177 atoms): 105 to 164 s each on 8 vCPUs (AMD EPYC, Intel Xeon).", "HSE06 single point, 2 runs (177 atoms): 530 to 599 s each on 8 vCPUs (AMD EPYC).", "ωB97M-V single point, 2 runs (177 atoms): 1,286 to 1,843 s each on 16 vCPUs (Intel Xeon)."]}